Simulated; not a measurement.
{"formula": "La2YRh2", "space_group": "P4/mbm", "property": "optical response and colour of a metal", "method": {"name": "r²SCAN", "program": "dft", "known_error": "In our tests on 21 metals, its reflectance near 633 nm missed the measured one by 4 percentage points in the median, but by 19 to 28 in copper, TiN and AuAl₂, and in an earlier test by 38 in VN."}, "notes": ["The spectrum is that of independent particles, without local fields or spin–orbit coupling. The free electrons' damping isn't calculated, but taken as 0.1 eV. The transitions between bands are smeared by 0.1 eV, and their lifetimes, which would smooth peaks and dips, are left out.", "A reflectance is a flat surface's at normal incidence, and the colour is that of its mirror reflection in daylight. They and ε are means over polarisations. The film is free-standing and has that mean ε, and the sunlight is AM1.5G. The sphere is far smaller than the wavelength, and a value for a range is a mean over photon energy.", "r²SCAN misplaces the f levels of La, so the transitions from or to them are unreliable.", "The lowest plasmon is taken as the first energy at which ε₁ rises through zero with an ε₂ under 2, or under 5 if that zero is sharp. The strongest peak of energy loss can lie far higher. Over 8 eV ε₁ often grazes zero, so the plasmon can be many eV wide, and another zero could have counted. Its energy hasn't been tested against measurement."], "structure": {"cell": {"a": 7.796, "c": 4.139}, "sites": [["La", "4g", 0.1602, 0.6602, 0], ["Y", "2b", 0, 0, 0.5], ["Rh", "4h", 0.3517, 0.8517, 0.5]], "relaxed_in": "r²SCAN", "starting_structure": "a calculated one from the Alexandria database"}, "values": {"unscreened_plasma_energy_of_free_electrons_eV": 2.63, "least_unscreened_plasma_energy_over_polarisations_eV": 2.51, "polarisation_of_plasmon_and_onset": "none, as they are those of the mean ε", "lowest_plasmon_eV": 10.54, "interband_onset_eV": null, "reflectance_percent": {"450 nm": 57, "550 nm": 57, "633 nm": 57, "650 nm": 57}, "permittivity_at_633_nm": {"ε1": 2.7, "ε2": 27}, "interband_ε2": {"0.5 eV": 37, "0.75 eV": 45, "1 eV": 47, "1.25 eV": 35, "1.5 eV": 27, "2 eV": 27, "3 eV": 19, "5 eV": 5.5}, "colour_CIELAB": {"L*": 80, "a*": 0, "b*": -1, "C*": 1}, "sunlight_absorbed_by_an_opaque_piece_percent": 41, "daylight_through_a_10_nm_film_percent": 17, "width_of_hyperbolic_range_eV": 0.0, "absorption_of_a_small_sphere_in_water_um2_per_um3": {"400 to 700 nm": 11, "700 to 1350 nm": 4.2}, "mean_interband_ε2_from_800_to_2500_nm": 40}, "ground_state": {"method": "r²SCAN", "program": "dft", "energy_above_hull_meV_per_atom": 77, "magnetic_order": "none"}, "notes_on_the_results": {"notes": ["The free electrons' plasma energy is 2.63 eV (2.7 across c and 2.5 along c). The mean ε₁ first rises through zero at 0.37 eV, but with an ε₂ of 45 that is too damped to count as a plasmon. The lowest zero that is sharp, or has little loss, is the plasmon at 10.54 eV.", "Up to 8 eV, the mean ε₂ of the transitions between bands has a local peak of 47 at 0.9 eV. It is already over 1 at 0.3 eV, the lowest energy that is looked at, so no onset is given. A clear window, in which it stays under 1 just above the plasmon, is looked for only where the plasmon lies under 5 eV.", "At 633 nm, by axis, ε is 4.4 + 26i across c and −0.78 + 31i along c. Depending on the polarisation, it reflects 55% across c and 61% along c, a contrast of 6 points.", "The absorption of a small sphere of it in water has no strong, clear peak between 0.5 and 5 eV, but rises to 94 μm² per μm³ by 5 eV. The sphere's plasmon needs ε₁ near −3.5 and a small ε₂.", "From 1.94 eV to 2.33 eV, ε₁ is negative for one polarisation and positive for another, and that is the widest of several such stretches. But to count as hyperbolic it has to be larger in size than ε₂ in both, and no such range is 0.05 eV wide. Within that stretch it comes nearest at 2.15 eV, where ε is 4.7 + 26i across c and −4.1 + 24i along c."]}, "run_times": {"this_property": ["r²SCAN single point with independent-particle optics (10 atoms, 224 k-points, 112-point k-mesh for the optics, 216 bands, k·p interpolation between the k-points): 2.1 min on 4 vCPUs (AMD EPYC)."]}}